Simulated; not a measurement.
{"formula": "K4CeY3Se8", "space_group": "R-3m", "property": "Bader charges", "method": {"name": "r²SCAN+rVV10, with Bader's analysis of the density", "program": "our DFT code", "known_error": "In our tests on over 100 crystals, our DFT code's and VASP's mean charges of an element differed by 0.01 e in the median, and by about 0.3 e at most, in perchlorates, where our DFT code's match a calculation with all the electrons."}, "notes": ["A Bader charge is not an oxidation state: in a salt it's usually smaller, and in an alloy it also counts how the atoms share the space.", "Our own script averages the atoms' charges, and gives any maximum of the density on a bond between two like atoms of a non-metal or metalloid to those atoms.", "The remaining notes are on the crystal's structure and ground state.", "r²SCAN leaves the 4f electron of trivalent Ce at the Fermi level, which can make an insulator a metal. A partly filled 4f shell has several states in r²SCAN, and a calculation can end in one that is up to 0.1 eV per atom above the lowest.", "r²SCAN+rVV10 can choose the wrong magnetic order, or give one to a crystal that really has none."], "caution": "The crystal's structure or ground state is in some doubt; see the notes after the results.", "structure": {"cell": {"a": 8.452, "c": 22.67}, "sites": [["K", "3a", 0, 0, 0], ["K", "9e", 0.5, 0, 0], ["Ce", "3b", 0, 0, 0.5], ["Y", "9d", 0.5, 0, 0.5], ["Se", "6c", 0, 0, 0.2357], ["Se", "18h", 0.1625, 0.8375, 0.0967]], "relaxed_in": "r²SCAN+rVV10", "starting_structure": "a calculated one from the Alexandria database"}, "values": {"mean_charges_e": {"K": 0.8, "Ce": 1.8, "Y": 1.98, "Se": -1.37}, "mean_basin_volumes_Å3": {"K": 21.4, "Ce": 21.0, "Y": 15.4, "Se": 39.3}}, "ground_state": {"method": "r²SCAN+rVV10", "program": "our DFT code", "energy_above_hull_meV_per_atom": 4, "magnetic_order": "ferromagnetic", "kind_of_order_is_decided_in_this_method": false}, "notes_on_the_results": {"notes": ["The remaining notes are on the crystal's structure and ground state.", "The magnetic order is undecided, since the lowest states are too close to rank with confidence. The spins lie 8.5 Å or more apart and hardly couple, so they would be paramagnetic at all but the lowest temperatures.", "Beside the open 4f shell of trivalent Ce, the gap in r²SCAN+rVV10 usually opens at the 4f levels, and one of this size was typically a third of HSE06's in our tests."]}, "run_times": {"this_property": ["Our DFT code, r²SCAN+rVV10 single point with Bader charges (16 atoms, 108 k-points, spin-polarised): 62 s on 16 vCPUs (Intel Xeon)."]}}